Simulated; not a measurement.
{"formula": "Hf5TaFe4", "space_group": "P4/mmm", "property": "altermagnetism and spin splitting", "method": {"name": "r²SCAN", "program": "dft", "known_error": "Its classing of a given order agreed with a second analysis for all 137 antiferromagnets in our tests, so it is as sure as the calculated order and structure."}, "notes": ["The values leave out spin–orbit coupling.", "The remaining notes are on the crystal's structure and ground state.", "r²SCAN puts the magnetic metals Cr, Fe and Co too low in energy beside many of their compounds, so one that has been made can seem unstable, most of all where that element is among its competing phases.", "r²SCAN can give a metal moments that are too large, or that the real one lacks, and can choose the wrong order."], "structure": {"cell": {"a": 3.156, "c": 16.457}, "sites": [["Hf", "1a", 0, 0, 0], ["Hf", "2g", 0, 0, 0.1886], ["Hf", "2g", 0, 0, 0.3771], ["Ta", "1d", 0.5, 0.5, 0.5], ["Fe", "2h", 0.5, 0.5, 0.0948], ["Fe", "2h", 0.5, 0.5, 0.2847]], "relaxed_in": "r²SCAN", "starting_structure": "a calculated one from the Alexandria database"}, "values": {"is_altermagnet": false, "largest_spin_moment_within_a_sphere_μB": 1.15}, "ground_state": {"method": "r²SCAN", "program": "dft", "energy_above_hull_meV_per_atom": 84, "magnetic_order": "antiferromagnetic"}, "notes_on_the_results": {"notes": ["In the calculated order, spins are opposed in all of the Fe1–Fe1 pairs at 3.12 Å and in all of the Fe1–Fe2 pairs at 3.13 Å. An element's sites are numbered as they come in the structure. The real crystal's pattern can be another.", "It isn't an altermagnet, since a translation takes one spin's atoms to the other's, which makes the two spins' bands the same at every k-point. None of the orders that were searched is one."]}}